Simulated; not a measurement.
{"formula": "RbIn3Cr2O8(OH)6", "space_group": "R-3m", "property": "Seebeck coefficient against doping and temperature", "of": {"carriers": "electrons"}, "method": {"name": "Boltzmann equation at a constant relaxation time, on HSE06's bands with spin–orbit coupling, as our own script fitted them to its levels and r²SCAN's", "program": "The DFT code and BoltzTraP2 26.3.1", "known_error": "In our only tests with gaps over 1 eV in r²SCAN, on three oxides and TiCoSb, whose gaps reach 2.2 eV, it fell short of all 14 measured coefficients, typically by a third."}, "notes": ["BoltzTraP2 interpolated the bands from 32 k-points that symmetry leaves distinct, and misses further points near the edges by about 2 meV.", "Each mass is that of one parabolic band with as many electrons and the same conductivity or Seebeck coefficient.", "The values without an axis are for grains of all orientations side by side.", "While one sign of carrier conducts, the coefficient depends on how the relaxation time changes with energy, and not on its length. The second set of values has scattering in proportion to the density of states, which in doped crystals missed measurements by more, nearly always falling short, and sometimes had the wrong sign.", "Doping only moves the Fermi level in the static crystal's bands, which is crude at 10²¹ per cm³. Phonon drag and polarons are left out, and whether the crystal can be so doped or so heated isn't calculated.", "The remaining notes are on the crystal's structure and ground state.", "In a chromate or an alkali metal's vanadate, the gap in r²SCAN can be too wide, as four were by 15 to 23% in our tests."], "caution": "Some of these results are doubtful; see the notes after them.", "values": {"net_doping_per_cm3": [1e+18, 1e+19, 1e+20, 1e+21], "seebeck_coefficient_microvolt_per_K": {"300 K": [-769, -571, -372, -173], "600 K": [-814, -616, -418, -218], "900 K": [-837, -638, -440, -240]}, "seebeck_coefficient_with_scattering_by_density_of_states_microvolt_per_K": {"300 K": [-753, -554, -357, -164], "600 K": [-807, -609, -410, -211], "900 K": [-830, -632, -433, -233]}, "seebeck_coefficient_by_axis_microvolt_per_K": {"a": {"300 K": [-771, -573, -374, -174], "600 K": [-818, -619, -421, -221], "900 K": [-842, -644, -446, -246]}, "c": {"300 K": [-767, -568, -370, -172], "600 K": [-810, -612, -413, -213], "900 K": [-829, -630, -432, -231]}}, "conductivity_over_relaxation_time_1e18_per_ohm_m_s": {"300 K": [0.0037, 0.036, 0.36, 3.3], "600 K": [0.0023, 0.023, 0.23, 2.2], "900 K": [0.0017, 0.017, 0.16, 1.6]}, "conductivity_over_relaxation_time_by_axis_1e18_per_ohm_m_s": {"a": {"300 K": [0.003, 0.03, 0.3, 2.8], "600 K": [0.002, 0.02, 0.2, 1.8], "900 K": [0.0014, 0.014, 0.14, 1.3]}, "c": {"300 K": [0.0049, 0.049, 0.48, 4.3], "600 K": [0.0031, 0.031, 0.3, 2.8], "900 K": [0.0021, 0.021, 0.21, 2.0]}}, "fermi_level_above_the_conduction_band_bottom_eV": {"300 K": [-0.19, -0.13, -0.07, 0.0], "600 K": [-0.42, -0.3, -0.18, -0.05], "900 K": [-0.66, -0.48, -0.3, -0.12]}, "conductivity_mass_in_electron_masses": {"300 K": [7.7, 7.7, 7.8, 8.6], "600 K": [12, 12, 12, 13], "900 K": [17, 17, 17, 18]}, "seebeck_mass_in_electron_masses": {"300 K": [8.5, 8.5, 8.4, 7.6], "600 K": [6.0, 6.0, 6.0, 5.6], "900 K": [4.8, 4.8, 4.7, 4.5]}, "highest_power_factor_over_relaxation_time_1e10_W_per_m_K2_s": {"300 K": 10, "600 K": 10, "900 K": 8.9}, "doping_at_that_power_factor_per_cm3": {"300 K": 8e+20, "600 K": 1e+21, "900 K": 1e+21}, "seebeck_coefficient_at_that_power_factor_microvolt_per_K": {"300 K": -190, "600 K": -218, "900 K": -240}, "gap_of_these_bands_eV": 4.09}, "structure": {"cell": {"a": 7.836, "c": 18.055}, "sites": [["Rb", "3a", 0, 0, 0], ["In", "9d", 0.5, 0, 0.5], ["Cr", "6c", 0, 0, 0.3142], ["O", "6c", 0, 0, 0.4041], ["O", "18h", 0.1137, 0.8863, 0.7181], ["O", "18h", 0.128, 0.872, 0.1349], ["H", "18h", 0.1385, 0.8615, 0.5512]], "relaxed_in": "r²SCAN", "starting_structure": "a calculated one from the Materials Cloud three-dimensional crystals database, as copied in the data set Massive Atomic Diversity"}, "ground_state": {"method": "r²SCAN", "program": "dft", "energy_above_hull_meV_per_atom": 1, "magnetic_order": "none"}, "notes_on_the_results": {"notes": ["The electrons are so heavy that they may hop rather than move in bands, which the calculation assumes.", "The bands are r²SCAN's, corrected by a fit to HSE06's own levels at 34 k-points. Near the edges the fit misses a point that is left out of it by about 4 meV, on average.", "The bands have a gap of 4.09 eV, against a gap of 2.97 eV in r²SCAN with spin–orbit coupling.", "Within 0.3 eV of their bottom, the conduction bands have minima at Γ (one valley), at Γ (one valley, 0.02 eV higher), at the zone-boundary point k = (0.5, 0, 0.5) (one valley, 0.17 eV higher) and at the zone-boundary point k = (0.5, 0, 0.5) (one valley, 0.21 eV higher). Here k is in the reciprocal axes of the conventional cell. Valleys with a barrier of under 15 meV between them count as one.", "The highest power factor is sought among the dopings of 10¹⁷ to 10²¹ per cm³ that give the coefficient the carriers' own sign, and leave the Fermi level within 0.5 eV of the gap. At 600 and 900 K it is still rising at one of those limits."]}, "run_times": {"this_property": ["r²SCAN+SOC single point with band energies, 3 runs (26 atoms, 3×3×3 k-mesh): from 10 s (bands at 4 k-points) to 19 s (bands at 41 k-points) on 16 vCPUs (AMD EPYC), summing to 45 s.", "Gaussian-process model of a hybrid's correction to the bands, 3 runs: 1 s each on 4 vCPUs (AMD EPYC), summing to 3 s.", "HSE06+SOC single point with band energies, 3 runs (26 atoms, 16 k-points, light settings): from 93 s (bands at 9 k-points) to 1.9 min (bands at 12 k-points) on 32 vCPUs (AMD EPYC), summing to 5.2 min.", "BoltzTraP2, band interpolation and Boltzmann transport (26 atoms, 18 bands, 32 irreducible k-points): 4 s on 4 vCPUs (AMD EPYC).", "BoltzTraP2, band interpolation and search for valleys (26 atoms, 18 bands, 32 irreducible k-points): 1 s on 4 vCPUs (AMD EPYC).", "Together these used 3.0 vCPU-hours."]}}